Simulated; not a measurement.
{"formula": "Dy2NiMnO6", "space_group": "P2_1/c", "property": "relaxed structure and formation energy", "method": {"name": "r²SCAN+U (U = 2.4 eV on Ni and 1.7 eV on Mn)", "program": "our DFT code", "known_error": "On oxides and halides with a U in our tests, it missed measured formation enthalpies by 0.03 eV per atom and volumes by 1% on average. Its competing phases and elements may have used any of our builds. Put on one zero, their energies agreed within 0.13 meV per atom in nine of ten, but about one magnetic run in fifty ended in another state."}, "notes": ["A learned potential took the relaxation's first steps, and DFT finished it. No distortion of lower symmetry was looked for, except any that an order of spins or orbitals brings, so the crystal may be unstable against one.", "The hull is built from a list of measured and predicted phases of these elements, in the same method. Most of those were relaxed by a learned potential and then loosely by DFT, which in a few left the potential's cell as it was.", "The energies of the metals with a U, and of O₂, F₂ and Cl₂, each have a shift that is fitted to measured formation enthalpies.", "A label such as O1 counts that element's sites, in the structure's order.", "Our list of phases has no other structure of this formula, so none was compared.", "Dy is calculated as trivalent, with its 4f electrons held in the core, so their moment and levels are left out. Its PAW file is pslibrary's, regenerated with an added f projector that was set by agreement with VASP.", "Holding 4f in the core leaves false steps in formation energy from one lanthanide to the next. In our tests against measurement, and relative to La₂O₃, the sesquioxides in plain r²SCAN are bound too weakly by 0.4 eV for each Pr, 0.25 for Nd and 0.1 for Sm, and too strongly by up to 0.1 for Tb to Er and 0.2 for Tm. Gd's and Lu's, with 4f in the valence, are 0.15 and 0.2 too weak on that scale. The steps are smaller in alloys. The energy above the hull mostly cancels these steps. A frozen 4f shell overstates the lanthanides' contraction. In our r²SCAN tests against measured cells, insulators' volumes were typically 2% too large with Pr or Nd and 1 to 2% too small with Dy to Tm, against 0.5% too large with Y, La or Lu.", "In our tests on oxides, the gap in r²SCAN with a U missed measured ones by 0.5 eV on average, and was about as often too wide as too narrow.", "r²SCAN+U can choose the wrong magnetic order, or give one to a crystal that really has none."], "values": {"formation_energy_eV_per_atom": -2.9, "energy_above_hull_meV_per_atom": 0, "band_gap_eV": 2.11, "gap_is_direct": false, "least_direct_gap_eV": 2.35, "density_g_per_cm3": 8.22, "volume_Å3_per_atom": 10.8, "magnetic_order_without_4f_moments": "ferromagnetic", "kind_of_order_is_decided_in_this_method": true, "net_moment_without_4f_moments_μB_per_formula_unit": 5.0, "dimensions_of_bonding": 3, "is_polar": false, "nearest_neighbours_Å": {"Mn–O": 1.9, "Ni–O": 2.02, "Dy–O": 2.23}, "neighbours": {"Dy": "8 O at 2.23 to 2.64 Å [1 more O at 3.11 Å]", "Ni": "6 O (2 at 2.02 and 4 at 2.06 Å) [NiO₆ octahedron]", "Mn": "6 O (2 at 1.90, 2 at 1.91 and 2 at 1.92 Å) [MnO₆ octahedron]", "O1": "1 Mn at 1.91 Å, 1 Ni at 2.06 Å and 3 Dy (1 at 2.28, 1 at 2.47 and 1 at 2.60 Å)", "O2": "1 Mn at 1.92 Å, 1 Ni at 2.06 Å and 3 Dy (1 at 2.29, 1 at 2.45 and 1 at 2.64 Å)", "O3": "1 Mn at 1.90 Å, 1 Ni at 2.02 Å and 2 Dy at 2.23 and 2.28 Å"}, "shortest_distances_of_other_pairs_Å": {"Dy–Ni": 3.02, "Dy–Mn": 3.03, "Dy–Dy": 3.67, "Ni–Mn": 3.74}, "lowest_mixture_of_other_formulas": [{"formula": "Dy2Mn2O7", "space_group": "Fd-3m", "share_of_atoms": 0.55, "formation_energy_eV_per_atom": -2.928, "structure_is_from": "the Materials Project"}, {"formula": "Dy2O3", "space_group": "Ia-3", "share_of_atoms": 0.25, "formation_energy_eV_per_atom": -4.0, "structure_is_from": "the Materials Project"}, {"formula": "NiO", "space_group": "Fm-3m", "share_of_atoms": 0.2, "formation_energy_eV_per_atom": -1.234, "structure_is_from": "the Materials Project"}], "energy_above_that_mixture_meV_per_atom": -43}, "structure": {"cell": {"a": 5.211, "b": 5.541, "c": 9.083, "beta": 124.54}, "sites": [["Dy", "4e", 0.2296, 0.0717, 0.749], ["Ni", "2a", 0, 0, 0], ["Mn", "2d", 0.5, 0, 0.5], ["O", "4e", 0.1512, 0.1872, 0.4487], ["O", "4e", 0.2614, 0.7082, 0.444], ["O", "4e", 0.364, 0.0342, 0.2581]], "relaxed_in": "r²SCAN+U (U = 2.4 eV on Ni and 1.7 eV on Mn)", "before_relaxation": {"source": "a calculated one from the Open Quantum Materials Database", "space_group": "P2_1/c", "cell": {"a": 5.217, "b": 5.538, "c": 9.093, "beta": 124.64}, "sites": [["Dy", "4e", 0.23, 0.0718, 0.7492], ["Ni", "2a", 0, 0, 0], ["Mn", "2d", 0.5, 0, 0.5], ["O", "4e", 0.1484, 0.1885, 0.4483], ["O", "4e", 0.2613, 0.7053, 0.445], ["O", "4e", 0.3615, 0.0331, 0.2561]]}}, "notes_on_the_results": {"notes": ["Through its 8 O, Dy shares faces with 1 Ni and 1 Mn, edges with 4 Dy, 2 Ni and 2 Mn, and corners with 6 Dy, 1 Ni and 1 Mn. Through its 6 O, Ni shares faces with 2 Dy, edges with 4 Dy, and corners with 2 Dy and 6 Mn. Through its 6 O, Mn shares faces with 2 Dy, edges with 4 Dy, and corners with 2 Dy and 6 Ni.", "The formation energy is relative to hcp Dy (taken without spin, though weak 5d moments would lower that metal by about 20 meV per atom in r²SCAN with 4f frozen), Ni's fitted energy, Mn's fitted energy and O₂'s fitted energy.", "The relaxed crystal is itself among the listed phases, one built by analogy with a form of Y₂NiMnO₆.", "Occupations of the d shells' natural orbitals, out of 1 for each spin, with U = 1.7 eV on Mn and 2.4 eV on Ni: Ni, majority 1.00 × 2, 0.99, 0.98 × 2 and minority 0.99 × 3, 0.16, 0.15; Mn, majority 1.00, 0.99 × 2, 0.52, 0.51 and minority 0.31, 0.30, 0.14, 0.12, 0.11.", "The band gap is indirect, from the zone-boundary point k = (0.5, 0, 0) to the zone-boundary point k = (0.5, 0.5, −0.5). Both edges of the gap belong to the majority spin. The least direct gap within one spin lies at the zone-boundary point k = (0.5, 0.5, −0.5). Here k is in the reciprocal axes of the conventional cell."]}, "run_times": {"relaxation_and_ground_state": ["The learned potential PET-OMat, first guess at the structure, which DFT may not use (20 atoms): 12 s on 4 vCPUs (AMD EPYC).", "Our DFT code, r²SCAN+U single point, 8 runs (20 atoms): from 16 s (48 k-points, light settings) to 43 s (48 k-points, spin-polarised, light settings) on 4 vCPUs (AMD EPYC), summing to 3.4 min.", "Our DFT code, r²SCAN+U single point, 19 runs (spin-polarised): from 8 s (20 atoms, 48 k-points, light settings) to 92 s (40 atoms, 100 k-points) on 16 vCPUs (AMD EPYC), summing to 8.3 min.", "Our DFT code, r²SCAN+U relaxation, 4 runs (spin-polarised): from 17 s (20 atoms, 48 k-points, 5 steps) to 49 s (40 atoms, 24 k-points, 4 steps) on 16 vCPUs (AMD EPYC), summing to 2.1 min.", "Our DFT code, r²SCAN+U single point with band energies, 4 runs (20 atoms, 200 k-points, spin-polarised): from 25 s (bands at 6 k-points) to 37 s (bands at 116 k-points) on 16 vCPUs (AMD EPYC), summing to 1.9 min.", "Together these used 3.5 vCPU-hours."]}}